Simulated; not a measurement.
{"formula": "Bi2SbSe3", "space_group": "P-3m1", "property": "band gap", "method": {"name": "HSE06, without phonons or spin–orbit coupling, but for the values that name the coupling", "program": "dft", "known_error": "In our tests HSE06 closed several narrow gaps, of up to 0.3 eV, and an optical one of 0.75 eV. A zero can also be false where the real crystal has a lower symmetry."}, "notes": ["The calculation keeps the crystal's symmetry, so it could miss a gap that needs orbitals or charges to order, or atoms to pair."], "structure": {"cell": {"a": 4.172, "c": 23.536}, "sites": [["Bi", "2c", 0, 0, 0.1242], ["Bi", "2d", "1/3", "2/3", 0.2867], ["Sb", "2d", "1/3", "2/3", 0.5334], ["Se", "2c", 0, 0, 0.3527], ["Se", "2d", "1/3", "2/3", 0.059], ["Se", "2d", "1/3", "2/3", 0.794]], "relaxed_in": "r²SCAN+rVV10", "starting_structure": "a calculated one, made by putting other elements into a structure from the Materials Project or the Crystallography Open Database and relaxing it with the learned potential PET-OMat"}, "values": {"band_gap_eV": 0.0, "band_gap_with_spin_orbit_eV": 0.0}, "ground_state": {"method": "r²SCAN+rVV10", "program": "dft", "energy_above_hull_meV_per_atom": 5, "band_gap_eV": 0.0, "band_gap_with_spin_orbit_eV": 0.0, "magnetic_order": "none"}, "notes_on_the_results": {"notes": ["The valence and conduction bands overlap, by at least 0.17 eV.", "When HSE06 is made self-consistent with spin–orbit coupling, any gap is still under 0.05 eV.", "The remaining notes are on the crystal's structure and ground state.", "Spin–orbit coupling takes the ground state's density of states at the Fermi level from 0.04 to 0.10 per eV per atom."]}, "run_times": {"this_property": ["HSE06 single point with band energies (12 atoms, 98 k-points, bands at 3 k-points): 3.8 min on 16 vCPUs (AMD EPYC).", "HSE06+SOC single point with band energies (12 atoms, 98 k-points, bands at 1 k-point): 40 min on 16 vCPUs (AMD EPYC).", "Together these used 12 vCPU-hours."]}}